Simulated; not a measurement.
{"film": "amorphous In–Ga oxide (In:Ga = 1:5)", "defect": "one H in an oxygen vacancy", "method": "Plane-wave PAW DFT in VASP 6.6.1, with the potentials In_d, Ga_d_GW, Zn, O and H, at 450 eV, in a periodic amorphous cell of about 72 metal atoms, made self-consistent at the one k-point (¼, ¼, ¼). Each run begins with a rough one in PBEsol, which in a charged cell gives a BRMIX warning, as it starts from neutral atoms. Every run is a single point at a structure that r²SCAN relaxed in our DFT code, in a cell that a learned potential had quenched. A defect's structure is a minimum from a search about one site. It needn't be the lowest there, nor its charge the stable one. The cell has one defect for about 100 O, and a uniform background cancels any charge. Its O are matched to the perfect film's by the least movement, which also names any vacant site, and a distance from the defect is from the nearest of that site and its H. r²SCAN and LAK are meta-GGAs, and HSE06 is a screened hybrid. A quadrupole coupling, as NMR sees it, is C_Q = eQV_zz/h, where V_zz is the largest principal value in size of the electric field gradient at the nucleus, with the atoms at rest and no spin. η is that tensor's asymmetry, from 0 to 1, and near 1 the sign of C_Q means little. Q is 2.85783 for ²H, −25.58 for ¹⁷O, 772 for ¹¹⁵In, 107 for ⁷¹Ga and 122 for ⁶⁷Zn, in mb (Pyykkö, Mol. Phys. 116, 1328, 2018), the last good to 8%. The cores are frozen, so their polarisation is left out. The atoms described are any H, any hydroxyl's O, the nearest metal to any H on metal and, where electrons are trapped, the nearby metal or pair of metals whose spheres gain most s electrons in r²SCAN. Beside an H, those must also match the metals that hold the electrons in our DFT code. If that leaves no O or no metal, the most changed one is added, which is that within 4 Å whose 1s level the defect moves most, up or down. In, Ga and Zn count as bonded to O within 2.65, 2.35 and 2.5 Å, and to H within 2.45, 2.2 and 2.25, and H to O within 1.3.", "film's_making": "The film is modelled by 8 cubic, periodic and stoichiometric cells of 180 atoms, with no surface and no hydrogen of their own. A learned potential cooled each from a melt, at 10 K/ps from 1,900 to 700 K, at no pressure. r²SCAN relaxed the cells to zero pressure, though a cube keeps a shear stress of about 1 GPa, and aged them: it put a vacancy (neutral, and +2) or a proton at each O, or a hydride beside each metal atom, relaxed, undid that and relaxed again, and kept any form that was over 0.04 eV lower with no O–O or metal–metal bond. A wider search can still find lower ones. A sputtered or ALD film isn't made so, and its structure may differ.", "known_errors": "Against PySCF's r²SCAN with all electrons in 11 small molecules, the gradients at In, Ga and Zn were on average 10 to 12% too small with the usual potentials, and 2 to 4% with semicore ones, which free the next s and p shells. With either they were about 4% too small at O, and 3% too large at H. In four cells of amorphous InGaZnO₄, semicore potentials raised In's by 10%, Ga's by 9% and Zn's by 4%. No value here is corrected for that. In five defects' cells with the usual potentials, a cutoff of 600 eV or four k-points moved an element's in r²SCAN by under 1% on average. No larger cell was tried, and no second code has repeated a film.", "lab_check": "Against seven measured couplings of Zn, Ga and O in crystalline oxides and hydroxides, r²SCAN's median miss was 20%, which misses our bar of 15%, LAK's 20% and HSE06's 18%. r²SCAN's were 20 to 26% too small at three Ga, 43% at the one Zn, and up to 17% too large at three O. With semicore potentials, which we tried afterwards, its median miss was 18%. We found none at In or H, or in a film.", "series": "Quadrupole couplings: single H atoms in oxygen vacancies in amorphous In–Ga oxide (In:Ga = 1:5)", "cell": {"name": "cell 1, site 81", "atoms_with_no_defect": "In12 Ga60 O108", "side_Å": 12.97, "film's_density_g/cm³": 5.5}, "charge": "−1", "hydrogen_is": "H on metal", "metals_about_the_vacant_site_in_the_perfect_film": "InGa3", "atoms_within_4_Å_of_the_defect_or_described_below,_by_their_numbers_in_this_cell,_xyz_in_Å": "the vacant site: -1.37 -0.10 -0.71; H 179: 0.00 0.00 0.00; Ga 45: -2.78 -0.64 -0.91; Ga 23: -0.73 1.22 0.86; Ga 60: -1.19 1.19 -2.32; In 6: 0.31 -1.60 -1.29; O 161: -1.73 -2.24 -1.09; O 104: -0.66 0.11 2.41; O 78: 0.39 0.19 -2.51; O 177: -0.70 2.36 -0.79; O 90: 2.27 -0.59 1.24; O 133: -2.53 1.73 1.02; O 166: 0.65 -2.69 0.45; O 101: -3.45 -1.09 1.13; O 144: 0.65 2.38 1.69; Ga 62: 1.99 1.08 1.99; O 153: 2.63 1.62 -0.09; O 118: -4.02 -0.81 -2.40; Ga 18: 1.59 -2.12 1.90; O 175: -2.25 0.49 -3.80; In 9: 3.27 -0.27 -0.64; O 145: 2.32 -1.67 -1.85; Ga 54: -1.92 -1.25 2.65; In 7: -2.83 3.08 -0.53; In 8: 1.32 3.19 -0.62; Ga 69: -4.03 0.67 1.67; O 171: -3.35 2.59 -2.54; Ga 63: -4.09 0.94 -3.23; Ga 43: -1.74 -3.53 -2.43; O 155: -0.85 2.77 -3.41", "about_this_form": ["Its H is bonded as at charge +1, and metals nearby trap the two further electrons. Except in Ga-rich films with no In, such forms nearly always lie over their site's form at +1 in HSE06, even with the Fermi level at the conduction edge."], "nuclei": [{"nucleus": "²H of atom 179", "is": "an H on metal", "neighbours_(and_how_many_O_each_metal_has)": "Ga at 1.67 Å (4 O), In at 2.08 Å (5 O); nearest O at 2.50 and 2.55 Å", "C_Q_MHz": {"r²SCAN": 0.074, "LAK": 0.077, "HSE06": 0.077}, "η": {"r²SCAN": 0.02, "LAK": 0.03, "HSE06": 0.02}}, {"nucleus": "¹⁷O of atom 101", "is": "the most changed O within 4 Å", "neighbours_(and_how_many_O_each_metal_has)": "Ga at 1.93 Å (6 O), Ga at 1.99 Å (5 O), Ga at 2.16 Å (5 O), Ga at 2.20 Å (3 O)", "from_the_defect_Å": 2.96, "in_the_perfect_film": "Ga at 1.88 Å (4 O), Ga at 1.98 Å (6 O), Ga at 2.00 Å (5 O), Ga at 2.30 Å (5 O)", "moved_from_there_Å": 0.11, "in_the_perfect_film_in_r²SCAN": {"C_Q_MHz": -4.06, "η": 0.45}, "C_Q_MHz": {"r²SCAN": -3.31, "LAK": -3.17, "HSE06": -3.38}, "η": {"r²SCAN": 0.22, "LAK": 0.23, "HSE06": 0.2}}, {"nucleus": "⁷¹Ga of atom 23", "is": "the nearest metal to an H on metal", "neighbours": "O at 1.88, 1.90, 1.98 and 2.01 Å; H at 1.67 Å; nearest metal Ga at 2.95 Å", "from_the_defect_Å": 1.67, "in_the_perfect_film": "O at 1.85, 1.85, 1.94, 2.06 and 2.07 Å; nearest metal Ga at 3.07 Å", "moved_from_there_Å": 0.22, "in_the_perfect_film_in_r²SCAN": {"C_Q_MHz": -21.8, "η": 0.87}, "C_Q_MHz": {"r²SCAN": 17.0, "LAK": 17.1, "HSE06": 17.3}, "η": {"r²SCAN": 0.22, "LAK": 0.22, "HSE06": 0.22}}, {"nucleus": "⁷¹Ga of atom 45", "is": "a metal with a share of the trapped electrons", "neighbours": "O at 1.92, 1.95 and 2.20 Å; nearest metal Ga at 2.81 Å", "from_the_defect_Å": 1.52, "in_the_perfect_film": "O at 1.86, 1.86, 1.88 and 1.91 Å; nearest metal In at 3.24 Å", "moved_from_there_Å": 0.65, "s_electrons_gained_in_r²SCAN": 0.2, "in_the_perfect_film_in_r²SCAN": {"C_Q_MHz": 12.3, "η": 0.06}, "C_Q_MHz": {"r²SCAN": -20.1, "LAK": -21.6, "HSE06": -20.7}, "η": {"r²SCAN": 0.97, "LAK": 0.9, "HSE06": 0.96}}, {"nucleus": "⁷¹Ga of atom 60", "is": "a metal with a share of the trapped electrons", "neighbours": "O at 1.88, 1.94, 1.95 and 1.99 Å; nearest metal Ga at 2.81 Å", "from_the_defect_Å": 2.07, "in_the_perfect_film": "O at 1.87, 1.92, 1.92, 1.95 and 2.07 Å; nearest metal Ga at 3.07 Å", "moved_from_there_Å": 0.19, "s_electrons_gained_in_r²SCAN": 0.05, "in_the_perfect_film_in_r²SCAN": {"C_Q_MHz": 12.2, "η": 0.41}, "C_Q_MHz": {"r²SCAN": -6.2, "LAK": 6.3, "HSE06": -6.4}, "η": {"r²SCAN": 0.86, "LAK": 0.83, "HSE06": 0.84}}], "other_atoms_within_4_Å": {"columns": "the atom (and its neighbours), its distance from the defect in Å, C_Q in MHz in the perfect film in r²SCAN, the same here in r²SCAN, LAK and HSE06, and η here in r²SCAN", "rows": ["In 6 (5 O and 1 H, was 6 O) 2.08 162 197 197 208 0.64", "O 161 (InGa2, was In2Ga2) 2.20 -3.20 3.01 2.79 3.18 0.85", "O 104 (InGa2) 2.50 -3.43 3.40 3.22 3.51 0.72", "O 78 (InGa2) 2.53 3.76 4.57 4.23 4.78 0.59", "O 177 (In2Ga2) 2.55 -1.52 -2.46 -2.28 -2.61 0.23", "O 90 (InGa2) 2.65 5.18 5.69 5.35 5.87 0.20", "O 133 (InGa2) 2.77 5.15 5.04 4.72 5.28 0.20", "O 166 (In2Ga) 2.81 4.91 4.84 4.39 5.13 0.39", "O 144 (In2Ga2) 2.99 3.99 3.85 3.74 3.98 0.49", "Ga 62 (5 O) 3.01 13.7 11.6 11.6 12.0 0.74", "O 153 (In2Ga2) 3.09 3.26 3.08 2.86 3.24 0.48", "O 118 (Ga3) 3.22 6.73 5.50 5.25 5.62 0.38", "Ga 18 (4 O) 3.26 23.0 20.7 20.8 21.5 0.68", "O 175 (Ga3) 3.26 5.77 5.21 4.90 5.35 0.62", "In 9 (5 O) 3.35 322 267 263 282 0.43", "O 145 (In2Ga) 3.40 5.76 5.38 5.02 5.60 0.68", "Ga 54 (5 O) 3.51 -26.8 -24.4 -24.6 -25.3 0.20", "In 7 (5 O) 3.51 -129 -150 -148 -159 0.71", "In 8 (6 O) 3.51 -167 -147 -147 -154 0.91", "Ga 69 (6 O) 3.66 11.7 -16.3 -16.4 -16.7 0.70", "O 171 (InGa2) 3.80 5.99 5.82 5.57 5.95 0.11", "Ga 63 (5 O) 3.85 -16.4 -12.7 -12.7 -12.9 0.99", "Ga 43 (4 O) 3.86 27.0 24.2 24.1 25.0 0.72", "O 155 (Ga3) 3.97 5.55 5.46 5.08 5.68 0.17"]}, "run_times": ["r²SCAN ground state, with core levels and field gradients, in VASP, 2 runs (180 atoms): 590 to 1,017 s each on 16 vCPUs (AMD EPYC, Intel Xeon).", "LAK ground state, with core levels and field gradients, in VASP (180 atoms): 867 s on 16 vCPUs (AMD EPYC).", "HSE06 ground state, with core levels and field gradients, in VASP (180 atoms): 2,940 s on 16 vCPUs (AMD EPYC)."]}